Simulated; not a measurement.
{"material": "amorphous Ge₀.₉Ca₀.₁O₁.₉ on Si₃Ge", "family": "amorphous insulators on silicon, germanium and other cubic channels", "design": {"channel": "Si3Ge", "host": "Ge", "guest": "Ca", "share": 0.1, "nitrogen": 0}, "what": "one cell of amorphous Ge₀.₉Ca₀.₁O₁.₉", "formula": "Ca4Ge36O76", "method": "Quenched from the melt with the learned potential PET-MAD, which also gave the vibrations, and relaxed with its cell in r²SCAN (our DFT code). The gap with vibrations is from one snapshot, so its difference from the gap at rest is noisy. A gap is at Γ. It passes over one filled level for every 20 anions, and up to as many empty ones that are spread over fewer than ten atoms. The optical permittivity is from r²SCAN in VASP.", "check_against_measurements": {"summary": "This method failed its check, against internal photoemission from one group on 12 channels and photoemission from seven groups on silicon. Between channels, a change in the insulator's conduction edge over the channel's valence edge was 0.68 eV off (root mean square), where 0.5 was allowed and predicting no change gives 0.70. A change of insulator was 0.69 eV off for electrons, against 0.64, and 0.87 for holes, against 0.92. Without silica, both were about twice as far off as predicting no change. Against internal photoemission, the conduction edges of insulators other than silica lay 0.5 eV too low on silicon, on average, and 0.5 eV too high on germanium. Barriers for holes were 0.7 eV too high on average, and Al₂O₃'s and HfO₂'s on silicon 0.9 to 2.3 eV too high. Nine of the alloy channels weren't compared, SiGe among them. The channel's gap, which the barrier for electrons subtracts, is unchecked, as are the density, the permittivity and the bonds.", "properties": {}}, "caveats": ["By our own rule, a cell is partly crystallised if its cations' strongest Bragg peak is over half a perfect crystal's. Glassy ones have 0.15 to 0.4 of it, and some lie between.", "The hybrid's gaps of these glasses can miss those of real films by about 2 eV either way. Silica's is 9.9 eV against a measured 8.9 (Afanas'ev and Stesmans, 2000)."], "quench_ps": 14.4, "partly_crystallised": false, "density_g_cm3": 3.69, "optical_permittivity_zz": 2.693, "gap_ev": {"r2scan": 3.337, "hse06": 4.53, "dielectric_dependent_pbe0": 6.561, "dielectric_dependent_pbe0_with_vibrations": 6.257}, "cations": {"Ca": {"anions_around": 5.25, "median_bond_angstrom": 2.372}, "Ge": {"anions_around": 4.111, "median_bond_angstrom": 1.753}}, "largest_force_left_ev_angstrom": 0.045, "structure_from_learned_potential": {"lattice_angstrom": [[12.202, 0.0, 0.0], [0.0, 12.202, 0.0], [0.0, 0.0, 12.202]], "sites_fractional": [["O", 0.9807, 0.2897, 0.9027], ["O", 0.7694, 0.3147, 0.854], ["O", 0.2314, 0.3605, 0.6561], ["O", 0.2534, 0.8841, 0.2968], ["Ge", 0.3958, 0.5894, 0.4945], ["O", 0.3493, 0.1523, 0.6525], ["O", 0.3754, 0.7447, 0.157], ["Ge", 0.5396, 0.1941, 0.334], ["Ge", 0.2733, 0.6988, 0.069], ["Ge", 0.4515, 0.8692, 0.7015], ["O", 0.8051, 0.0515, 0.4435], ["Ge", 0.6571, 0.0238, 0.6961], ["Ge", 0.8073, 0.1517, 0.5462], ["O", 0.3165, 0.891, 0.7522], ["Ge", 0.037, 0.1141, 0.6779], ["O", 0.7138, 0.483, 0.4348], ["Ge", 0.0368, 0.4914, 0.5353], ["Ge", 0.8705, 0.8652, 0.1699], ["Ge", 0.1266, 0.26, 0.9053], ["Ge", 0.6042, 0.6706, 0.8203], ["O", 0.3291, 0.5086, 0.8534], ["O", 0.1138, 0.4036, 0.4427], ["O", 0.6766, 0.1436, 0.6124], ["O", 0.7335, 0.912, 0.6521], ["Ge", 0.1886, 0.9994, 0.3534], ["Ge", 0.9934, 0.8266, 0.3931], ["O", 0.9182, 0.5535, 0.4946], ["O", 0.5022, 0.7501, 0.76], ["O", 0.4521, 0.2565, 0.2367], ["O", 0.7551, 0.7957, 0.1229], ["O", 0.0702, 0.9814, 0.7163], ["Ca", 0.2658, 0.3731, 0.3255], ["O", 0.0933, 0.1682, 0.5576], ["O", 0.5229, 0.6556, 0.474], ["O", 0.7604, 0.458, 0.6572], ["O", 0.9603, 0.8857, 0.0585], ["Ge", 0.4276, 0.4994, 0.7519], ["Ge", 0.8491, 0.2547, 0.9532], ["O", 0.894, 0.1282, 0.6596], ["O", 0.4515, 0.8621, 0.5595], ["O", 0.7434, 0.6801, 0.557], ["O", 0.823, 0.2846, 0.4984], ["O", 0.2664, 0.0197, 0.4755], ["O", 0.261, 0.5564, 0.0767], ["O", 0.1215, 0.8227, 0.5727], ["Ge", 0.7459, 0.773, 0.9831], ["O", 0.8635, 0.395, 0.2922], ["O", 0.3125, 0.7253, 0.9325], ["O", 0.1911, 0.1293, 0.2935], ["O", 0.6859, 0.0934, 0.8185], ["O", 0.2643, 0.2594, 0.4688], ["O", 0.4207, 0.9489, 0.936], ["Ge", 0.3814, 0.257, 0.1104], ["Ge", 0.1666, 0.7027, 0.5075], ["O", 0.15, 0.7671, 0.0987], ["O", 0.6626, 0.8521, 0.4484], ["Ge", 0.7664, 0.8201, 0.5425], ["O", 0.8031, 0.2031, 0.2766], ["O", 0.4527, 0.356, 0.7233], ["O", 0.1582, 0.3932, 0.9564], ["O", 0.5595, 0.5342, 0.7995], ["Ca", 0.9102, 0.4103, 0.7652], ["Ge", 0.1034, 0.8978, 0.06], ["O", 0.9016, 0.8444, 0.5026], ["Ca", 0.2914, 0.0659, 0.8733], ["O", 0.8336, 0.3241, 0.0779], ["O", 0.3854, 0.5704, 0.6389], ["O", 0.0828, 0.7141, 0.3918], ["O", 0.6221, 0.7025, 0.9595], ["O", 0.0242, 0.3764, 0.6225], ["O", 0.6261, 0.2978, 0.3771], ["O", 0.1333, 0.5858, 0.5821], ["O", 0.8631, 0.703, 0.9398], ["O", 0.3979, 0.3804, 0.0387], ["Ge", 0.7585, 0.3556, 0.3867], ["Ge", 0.5294, 0.7972, 0.4568], ["Ge", 0.2424, 0.8191, 0.8542], ["Ge", 0.7584, 0.0715, 0.3079], ["O", 0.9479, 0.5796, 0.7561], ["O", 0.6158, 0.0783, 0.2941], ["Ge", 0.7184, 0.0355, 0.9457], ["Ge", 0.287, 0.4526, 0.9782], ["O", 0.8261, 0.9933, 0.2133], ["Ge", 0.1428, 0.1555, 0.1532], ["O", 0.2886, 0.2535, 0.8556], ["Ge", 0.3818, 0.862, 0.2396], ["O", 0.4859, 0.8396, 0.3301], ["O", 0.0541, 0.9562, 0.3796], ["O", 0.1138, 0.1818, 0.779], ["Ge", 0.1446, 0.3048, 0.5517], ["Ge", 0.8732, 0.6876, 0.7961], ["O", 0.1503, 0.1539, 0.0013], ["Ge", 0.8936, 0.2867, 0.2012], ["O", 0.9186, 0.7887, 0.2774], ["O", 0.024, 0.2353, 0.1828], ["O", 0.7442, 0.8995, 0.9133], ["O", 0.4236, 0.9822, 0.173], ["O", 0.4632, 0.1469, 0.4452], ["O", 0.1294, 0.7617, 0.7903], ["O", 0.7312, 0.6926, 0.7636], ["Ge", 0.334, 0.1405, 0.5063], ["O", 0.9176, 0.8068, 0.7249], ["O", 0.3704, 0.4817, 0.4129], ["O", 0.4112, 0.1482, 0.0244], ["Ge", 0.3268, 0.279, 0.7207], ["Ge", 0.7821, 0.5431, 0.546], ["Ca", 0.6502, 0.3287, 0.722], ["O", 0.3037, 0.7015, 0.4744], ["O", 0.1301, 0.0058, 0.1483], ["O", 0.1773, 0.9235, 0.9359], ["Ge", 0.4758, 0.016, 0.0437], ["O", 0.6175, 0.045, 0.0476], ["O", 0.2453, 0.2694, 0.1559], ["O", 0.5202, 0.9929, 0.723], ["O", 0.8322, 0.1142, 0.9849], ["Ge", 0.0526, 0.8404, 0.6967]]}, "structure_after_r2scan": {"lattice_angstrom": [[11.931, 0.146, 0.369], [0.146, 11.986, -0.105], [0.369, -0.105, 12.574]], "sites_fractional": [["O", 0.9774, 0.3129, 0.9578], ["O", 0.771, 0.3086, 0.8722], ["O", 0.2409, 0.372, 0.6489], ["O", 0.241, 0.8937, 0.2777], ["Ge", 0.402, 0.5766, 0.482], ["O", 0.3652, 0.1603, 0.6123], ["O", 0.3783, 0.7447, 0.1574], ["Ge", 0.5398, 0.2138, 0.3133], ["Ge", 0.2758, 0.7041, 0.0726], ["Ge", 0.454, 0.8653, 0.706], ["O", 0.7735, 0.0496, 0.4476], ["Ge", 0.653, 0.0252, 0.7013], ["Ge", 0.7999, 0.1489, 0.545], ["O", 0.3201, 0.8952, 0.7699], ["Ge", 0.0321, 0.1271, 0.6834], ["O", 0.7089, 0.4888, 0.4587], ["Ge", 0.0262, 0.5205, 0.5844], ["Ge", 0.8636, 0.8389, 0.1756], ["Ge", 0.1181, 0.2631, 0.9066], ["Ge", 0.6158, 0.6627, 0.8151], ["O", 0.3316, 0.5249, 0.8453], ["O", 0.1085, 0.4392, 0.4697], ["O", 0.6737, 0.1516, 0.6301], ["O", 0.7282, 0.9088, 0.651], ["Ge", 0.1733, 0.0088, 0.3445], ["Ge", 0.989, 0.821, 0.3852], ["O", 0.9121, 0.5717, 0.519], ["O", 0.5147, 0.7528, 0.7683], ["O", 0.4814, 0.2866, 0.2083], ["O", 0.7706, 0.7516, 0.1146], ["O", 0.0746, 0.9983, 0.733], ["Ca", 0.2344, 0.3985, 0.3255], ["O", 0.1124, 0.1807, 0.578], ["O", 0.5248, 0.6478, 0.4445], ["O", 0.764, 0.4534, 0.6716], ["O", 0.9497, 0.8911, 0.0696], ["Ge", 0.4288, 0.4976, 0.74], ["Ge", 0.8473, 0.2456, 0.9681], ["O", 0.8951, 0.1127, 0.6401], ["O", 0.4388, 0.8386, 0.5727], ["O", 0.7101, 0.6816, 0.5667], ["O", 0.8215, 0.2801, 0.4943], ["O", 0.254, 0.0269, 0.4569], ["O", 0.2628, 0.5584, 0.0718], ["O", 0.1411, 0.8442, 0.5763], ["Ge", 0.7634, 0.7492, 0.9777], ["O", 0.8365, 0.3728, 0.2917], ["O", 0.3141, 0.7295, 0.9379], ["O", 0.1722, 0.1417, 0.29], ["O", 0.6821, 0.077, 0.8264], ["O", 0.2495, 0.2728, 0.4531], ["O", 0.4421, 0.94, 0.9473], ["Ge", 0.393, 0.2687, 0.1033], ["Ge", 0.1722, 0.7146, 0.5119], ["O", 0.1464, 0.7734, 0.1033], ["O", 0.6472, 0.8557, 0.4516], ["Ge", 0.7494, 0.8174, 0.5382], ["O", 0.878, 0.1367, 0.267], ["O", 0.4502, 0.3481, 0.7272], ["O", 0.1661, 0.3992, 0.9349], ["O", 0.5628, 0.5283, 0.7884], ["Ca", 0.9184, 0.4012, 0.7912], ["Ge", 0.0956, 0.9061, 0.0677], ["O", 0.887, 0.8321, 0.49], ["Ca", 0.3111, 0.0617, 0.8974], ["O", 0.7996, 0.2769, 0.1001], ["O", 0.4064, 0.5654, 0.6244], ["O", 0.0894, 0.7163, 0.4025], ["O", 0.6381, 0.6813, 0.9512], ["O", 0.0209, 0.384, 0.6389], ["O", 0.6137, 0.303, 0.3921], ["O", 0.1342, 0.6145, 0.6038], ["O", 0.8872, 0.6837, 0.9204], ["O", 0.4013, 0.3753, 0.0084], ["Ge", 0.7454, 0.3603, 0.4039], ["Ge", 0.5161, 0.7923, 0.4554], ["Ge", 0.2387, 0.8195, 0.8633], ["Ge", 0.7625, 0.0598, 0.3087], ["O", 0.9637, 0.5694, 0.7305], ["O", 0.638, 0.1137, 0.2637], ["Ge", 0.7354, 0.0194, 0.9405], ["Ge", 0.2906, 0.4605, 0.9653], ["O", 0.7738, 0.9299, 0.2489], ["Ge", 0.1426, 0.1723, 0.152], ["O", 0.2623, 0.2214, 0.8193], ["Ge", 0.3811, 0.8655, 0.24], ["O", 0.4655, 0.8526, 0.344], ["O", 0.0388, 0.9576, 0.3774], ["O", 0.0377, 0.2194, 0.7926], ["Ge", 0.1428, 0.326, 0.5553], ["Ge", 0.8931, 0.6872, 0.7801], ["O", 0.1626, 0.1665, 0.002], ["Ge", 0.8882, 0.2655, 0.205], ["O", 0.9415, 0.7689, 0.2658], ["O", 0.0319, 0.2737, 0.1745], ["O", 0.7628, 0.8788, 0.9142], ["O", 0.4385, 0.9819, 0.1769], ["O", 0.4428, 0.1431, 0.392], ["O", 0.1296, 0.769, 0.7937], ["O", 0.7492, 0.68, 0.7576], ["Ge", 0.3232, 0.1502, 0.4792], ["O", 0.9311, 0.8089, 0.7131], ["O", 0.3734, 0.467, 0.4045], ["O", 0.4239, 0.147, 0.0281], ["Ge", 0.3257, 0.271, 0.7008], ["Ge", 0.7738, 0.5469, 0.5677], ["Ca", 0.6502, 0.3315, 0.7481], ["O", 0.3085, 0.6926, 0.4637], ["O", 0.1156, 0.0222, 0.1459], ["O", 0.1736, 0.9289, 0.9448], ["Ge", 0.4932, 0.012, 0.0493], ["O", 0.6379, 0.036, 0.0492], ["O", 0.2554, 0.2783, 0.1605], ["O", 0.5105, 0.998, 0.7173], ["O", 0.8544, 0.0974, 0.9605], ["Ge", 0.0681, 0.8563, 0.6996]]}, "run_times": ["r²SCAN and HSE06 on the channel's crystal in our DFT code (8 atoms): 120 s on 16 vCPUs (Intel Xeon).", "melt, quench and vibrations of the glass with PET-MAD, 6 runs (116 atoms): 1,270 to 2,792 s each on 4 vCPUs (AMD EPYC, Intel Xeon).", "r²SCAN relaxation of the glass in our DFT code, 6 runs (116 atoms): 188 to 1,297 s each on 16 vCPUs (AMD EPYC, Intel Xeon).", "levels of the glass in our DFT code, once with HSE06 and twice with dielectric-dependent PBE0, 6 runs (116 atoms): 676 to 1,976 s each on 16 vCPUs (AMD EPYC, Intel Xeon).", "melt and quench of the insulator on the channel with PET-MAD, 10 runs (232 atoms): 1,147 to 1,964 s each on 16 vCPUs (AMD EPYC).", "r²SCAN relaxation of the stack in our DFT code, 10 runs (232 atoms): 251 to 409 s each on 16 vCPUs (AMD EPYC, Intel Xeon)."]}